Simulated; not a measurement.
{"formula": "ZnInGaO4", "space_group": "R3m", "property": "barrier to an ion's migration", "of": {"ion": "Zn", "charge": 2, "mechanism": "interstitial", "path": "the easiest"}, "method": {"name": "r²SCAN in a supercell, on paths from nudged elastic bands in the learned potential PET-MAD", "program": "The DFT code, with UPET 0.3.1 and ASE 3.30 for the paths", "known_error": "For insulators' own interstitials we have compared only four barriers with measurements, and plain r²SCAN was 0.2 to 0.4 eV too low for F in three fluorites, and 0.06 for Ag in AgBr."}, "notes": ["The barrier is the least energy, above the lowest form of one isolated interstitial, at which the hops that were found join into an endless path. The energy to make the interstitial, its binding to other defects, and zero-point motion are left out.", "The supercell has 112 atoms and repeats every 11.5 Å, with the crystal's lattice held. The interstitial is made by adding Zn²⁺, against a uniform background charge, so no polaron goes with it.", "The potential's own values, the hops' lengths, the neighbours at the saddle and the size corrections come from structures that the learned potential PET-MAD relaxed and DFT didn't. The potential was trained on r²SCAN, and has no notion of charge.", "Each energy has its own size correction, for the strain between the defect and its periodic copies, which the potential finds in a cell of 224 atoms.", "The search follows a limited number of forms and hops, and can miss a lower path.", "Fixed settings of the search for hops, unless a run says otherwise: BFGS relaxes the defect's forms to 0.015 eV/Å or for 150 steps, whichever comes first. A band starts with 5 to 9 images between its ends, and has springs of 1 eV/Å² and the improved tangent. FIRE moves it to 0.3 eV/Å or for 25 steps, and then, with its top image climbing and looser limits for the others, to 0.04 eV/Å or for 80 steps. A band that passes a resting place is split there. A top image that hasn't settled is then moved on its own, by BFGS. A hop is given up if its ends relax to other places, if over 0.12 eV/Å is left on its top image, or if an atom jumps over 2.2 Å between images. In a larger cell BFGS relaxes each form and saddle to 0.01 eV/Å or for 110 steps, with a saddle kept from moving along its band. Any band still running 120 minutes into the search is stopped, and so is any relaxation at 180 minutes.", "Fixed settings of DFT's correction of a hop: it takes up to 10 quasi-Newton steps, which start from the potential's force constants and move no atom over 0.2 Å. They end once the next is predicted to change the energy by under 0.02 eV, or 0.06 after the last that is allowed, and that change is added. A saddle whose first forces reach 0.15 eV/Å (rms) is also tested by a step off it.", "The remaining notes are on the crystal's structure and ground state.", "The gap of an oxide of Zn, Cd, In or tetravalent Sn in r²SCAN is often half the real one."], "caution": "Some of these results are doubtful; see the notes after them.", "values": {"barrier_eV": 0.47, "path_crosses_the_crystal": "in the ab plane", "hops_calculated_in_DFT": [{"between": "form A and form B", "length_Å": 1.94, "saddle_above_the_lowest_form_eV": 0.47}], "energy_above_the_lowest_form_eV": {"form A": 0.0, "form B": 0.15}, "neighbours_of_the_moving_ion": {"at_the_limiting_saddle": "3 O at 1.88 to 1.92 Å and 1 In at 2.65 Å", "nearest_other_atom_there": "Zn at 2.40 Å", "nearest_O_there_had_they_not_moved": "1.85 to 1.99 Å"}, "size_correction_in_the_barrier_eV": -0.03, "by_the_learned_potential_alone": {"barrier_eV": 0.43, "energies_along_the_limiting_hop_without_size_correction_eV": [0.0, 0.1, 0.34, 0.46, 0.4, 0.21, 0.13], "limiting_hop_bows_by_Å": 0.0}}, "structure": {"cell": {"a": 3.311, "c": 25.763}, "sites": [["Zn", "3a", 0, 0, 0], ["In", "3a", 0, 0, 0.2157], ["Ga", "3a", 0, 0, 0.4316], ["O", "3a", 0, 0, 0.0978], ["O", "3a", 0, 0, 0.3553], ["O", "3a", 0, 0, 0.5074], ["O", "3a", 0, 0, 0.9235]], "relaxed_in": "r²SCAN", "starting_structure": "a calculated one from the Materials Project"}, "ground_state": {"method": "r²SCAN", "program": "dft", "energy_above_hull_meV_per_atom": 22, "magnetic_order": "none"}, "notes_on_the_results": {"notes": ["As the potential relaxes it, without DFT, the interstitial can rest in several forms. Form A is at (0.67, 0.33, 0.96), with 4 O at 2.02 to 2.36 Å, 2 more O at 2.37 Å and 3 In at 2.95 Å. Form B, which is 0.10 eV higher, is at (0.00, 0.00, 0.28), with 4 O at 1.90 to 1.97 Å and 1 In at 2.46 Å.", "For the lowest interstitial, the limiting saddle and the other form, DFT's energy is that of a structure which the potential relaxed and DFT didn't, since DFT's forces on it were already small.", "On the potential's interstitial and saddle, r²SCAN found forces of 0.07 eV/Å (rms), so small that the energy to be gained by relaxing was only estimated.", "No barrier is given for all three directions, since the search in the learned potential found no path in all three directions among the hops of up to 6.3 Å that it screened. Longer hops, and paths by way of any but the lowest few resting places, weren't tried.", "In the supercell the potential has 0.46 eV for the saddle that limits its own easiest path, and on the same structures, with no atom moved, a second potential, PET-OMat, has 0.56 eV."]}, "run_times": {"this_property": ["The learned potential PET-MAD, relaxations and nudged elastic bands for an interstitial's hops (113 atoms, at least 1 path, minima and saddles relaxed again with 225 atoms): 5.2 min on 16 vCPUs (AMD EPYC).", "The learned potential PET-MAD, finite-difference Hessian to precondition DFT's steps, 3 runs (113 atoms): 1.8 to 3.2 min each on 4 vCPUs, summing to 6.8 min.", "r²SCAN single point, 3 runs (113 atoms, 1 k-point, charged cell): 2.4 to 2.5 min each on 4 vCPUs (Intel Xeon), summing to 7.4 min.", "Together these used 2.3 vCPU-hours."]}}